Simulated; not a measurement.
{"formula": "WO2", "space_group": "P4_2/mnm", "property": "magnetic ground state among collinear orders", "method": {"name": "r²SCAN+U (U = 3 eV on W)", "program": "dft", "known_error": "On oxides and halides with a U in our tests, it told rightly whether a magnet has a net moment or is an antiferromagnet in 158 of 184, missed measured ordered moments by 0.3 μB on average, and gave an order to 10 of 11 that really have none."}, "notes": ["The moments are spins alone, and a site's is that within a sphere whose radius is about 0.4 of its atom's shortest bond. That holds only a third to three quarters of a 4d or 5d ion's spin.", "The values with spin–orbit coupling rest on a further run, with no atom moved and the spins started along c. All the others leave it out.", "The polarisation is averaged over about 0.1 eV.", "The magnetic orders were compared without spin–orbit coupling, which is strong on W, and can change which is lowest."], "caution": "Some of these results are doubtful; see the notes after them.", "values": {"magnetic_order": "ferromagnetic", "kind_of_order_is_decided_in_this_method": true, "net_moment_μB_per_formula_unit": 2.0, "magnetisation_T": 0.67, "site_moments_μB": {"W": 1.01}, "spin_polarisation_at_fermi_level_percent": 100, "whole_band_gap_of_the_insulating_spin_eV": 4.59, "with_spin_orbit": {"sizes_of_spin_moments_μB": {"W": 0.99}, "net_spin_moment_μB_per_formula_unit": 1.97}, "without_it_on_the_same_k_points": {"sizes_of_spin_moments_μB": {"W": 1.01}, "net_spin_moment_μB_per_formula_unit": 2.0}, "list_of_orders": [{"order": "spins opposed in all of the W–W pairs at 3.10 Å, half at 3.71 Å and half at 4.76 Å", "energy_meV_per_magnetic_atom": -50}, {"order": "spins opposed in all of the W–W pairs at 3.10 Å, half at 3.71 Å and all at 4.76 Å", "energy_meV_per_magnetic_atom": -47}, {"order": "spins opposed in all of the W–W pairs at 3.10 Å, half at 3.71 Å and none at 4.76 Å", "energy_meV_per_magnetic_atom": -45}, {"order": "spins opposed in half of the W–W pairs at 3.10 Å, 1/4 at 3.71 Å and 1/4 at 4.76 Å", "energy_meV_per_magnetic_atom": -28}, {"order": "parallel spins", "energy_meV_per_magnetic_atom": 0}]}, "structure": {"cell": {"a": 4.649, "c": 3.243}, "sites": [["W", "2a", 0, 0, 0], ["O", "4f", 0.3038, 0.3038, 0]], "relaxed_in": "r²SCAN+U (U = 3 eV on W)", "starting_structure": "a calculated one from the Materials Project"}, "ground_state": {"method": "r²SCAN+U", "program": "dft", "energy_above_hull_meV_per_atom": 0}, "notes_on_the_results": {"notes": ["By their coarse meshes of k-points, the list's energies can be several meV off.", "Two compounds that might be among its lowest competing phases, W₈O₂₁ (from the Materials Project, space group Pbam, with 116 atoms in its primitive cell) and W₂₅O₇₃ (from the Materials Project, space group P2/c, with 196 atoms in its primitive cell), went uncalculated, so the energy above the hull may be too low.", "The lowest calculated mixture of competing phases rests on the fitted energy of W, with which that metal's compounds are usually off by 0.1 eV for each of its atoms, and seldom by over 0.3. Alloys and other metal-rich compounds of W are left out in r²SCAN+U, and one of them might lower the mixture.", "This is the lowest state found from 17 collinear starts. The list's distances and energies, per W, are from rougher runs with fewer k-points, on one structure from earlier in the search, far from the final one. With the two compared states relaxed and with the full k-points, the best other state lies 19.4 meV per W higher. The list leaves out further states, from +46 up.", "The electrons with a U may settle in several states, and this is the lowest that a search found in this cell.", "It is a half-metal, with its gap in the minority spin.", "The crystal comes out as a metal with its U, which suits insulators: a U favours moments, and an order of charges or orbitals that would open a gap can be missed.", "A U works against bonds between atoms of Mo or W, and favours moments in their place: in our tests with r²SCAN, it removed the pairs of MoO₂'s measured structure, and took the real La₂Mo₂O₇ from 9 to 67 meV per atom above the hull. Here such atoms have moments and lie near enough to bond, so those moments, the structure and any gap may be false, and the crystal may seem more stable than it is."]}}